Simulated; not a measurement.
{"formula": "Ba2H3Br", "space_group": "P-3m1", "property": "thermal expansion", "method": {"name": "the quasi-harmonic approximation to first order (Grüneisen's relation), by finite displacements in r²SCAN", "program": "The DFT code for the forces and stresses, with our own scripts for the phonons and their sums", "known_error": "In our test of r²SCAN on 31 insulators without moments, mostly simple and all bonded in three dimensions, the mean coefficient near 300 K was typically 9% from the measured one, and nine in ten were within 20%, while the seven whose axes were compared, all uniaxial, were typically 1 × 10⁻⁶/K off along an axis and 4 at worst, which a crystal that expands more may exceed."}, "notes": ["The phonons are frozen waves at 3 special wavevectors, in supercells of up to 24 atoms, with the crystal pulled and pushed by up to 0.8%.", "The modes and the stiffness are kept as at 0 K, so above 300 K a real crystal's coefficient usually rises further than these do.", "The listed modes are at the volume of 0 K, and their Grüneisen parameters are for pressure from all sides. A single mode's is less sure than a group's, above all at a low frequency.", "Left out are defects, melting and other changes of phase, and any anharmonicity beyond the modes' shift with strain.", "A mean coefficient is over the directions, and at one temperature unless a range is named. The bulk moduli are Reuss's bound. Those at 0 and 300 K are the static lattice's at those temperatures' volumes, so they have only the softening that comes from swelling. The modes are grouped by frequency, and their Grüneisen parameters are weighted by heat capacity. Those, the thermal pressures and any compliances are at the volume of 0 K with zero-point motion, and the mean coefficient is the thermal pressure over three times the modulus there.", "Wavevectors q are in the reciprocal axes of the conventional cell.", "The remaining notes are on the crystal's structure and ground state.", "The gap in r²SCAN is typically 20 to 30% too narrow, by our tests."], "caution": "Some of these results are doubtful; see the notes after them.", "values": {"mean_linear_expansion_at_300_K_1e-6_per_K": 24, "expansion_by_axis_at_300_K_1e-6_per_K": {"a": 19.7, "b": 19.7, "c": 32}, "thermal_pressure_by_axis_at_300_K_MPa_per_K": {"a": 2.1, "b": 2.1, "c": 2.1}, "compliances_at_0_K_per_TPa": {"S11 + S12": 14.3, "S13": -4.55, "S33": 23.7}, "mean_linear_expansion_by_temperature_1e-6_per_K": {"100 K": 17.1, "200 K": 21, "300 K": 24, "400 K": 26, "500 K": 27, "700 K": null, "1000 K": null, "1300 K": null}, "mean_linear_expansion_from_300_to_1000_K_1e-6_per_K": null, "fully_quasi_harmonic_expansion_at_300_K_1e-6_per_K": null, "mean_gruneisen_parameter_at_300_K": 1.61, "mean_frequency_by_half_of_the_modes_cm-1": {"lower": 80, "upper": 727}, "gruneisen_parameter_by_half_of_the_modes": {"lower": 1.8, "upper": 1.2}, "part_of_mean_expansion_by_half_of_the_modes_1e-6_per_K": {"lower": 18.8, "upper": 5.1}, "thermal_pressure_at_300_K_MPa_per_K": 2.1, "zero_point_swelling_percent_of_volume": 1.9, "volume_at_300_K_Å3_per_atom": 22.62, "density_at_300_K_g_per_cm3": 4.37, "static_bulk_modulus_GPa": 31, "bulk_modulus_at_0_K_GPa": 29, "bulk_modulus_at_300_K_GPa": 28, "heat_capacity_at_constant_pressure_at_300_K_J_per_K_mol_atoms": 18.1, "specific_heat_at_300_K_J_per_g_K": 0.303, "calculated_wavevectors": [{"at": "q = (1/4, 0, 1/4)", "percent_of_zone": 25.0, "modes_as_cm-1_and_gruneisen_parameter": [[38, 1.0], [40, 0.2], [68, 1.1], [72, 1.9], [75, 2.7], [77, 2.8], [95, 2.7], [104, 1.2], [112, 1.5], [475, 2.08], [528, 1.53], [578, 0.98], [714, 0.43], [727, 0.53], [839, 1.07], [871, 0.89], [914, 0.83], [950, 0.84]]}, {"at": "q = (0, 1/4, 1/4)", "percent_of_zone": 25.0, "modes_as_cm-1_and_gruneisen_parameter": [[47, 1.4], [50, 2.1], [55, 1.4], [67, 1.9], [83, 2.6], [83, 1.2], [86, 1.7], [100, 2.6], [112, 1.5], [475, 2.08], [522, 1.58], [599, 0.91], [708, 0.43], [726, 0.51], [838, 1.07], [872, 0.89], [907, 0.85], [950, 0.84]]}, {"at": "q = (1/4, 1/4, 1/4)", "percent_of_zone": 50.0, "modes_as_cm-1_and_gruneisen_parameter": [[56, 1.1], [65, 1.4], [73, 2.1], [78, 1.3], [84, 2.4], [87, 2.2], [95, 2.7], [101, 2.4], [116, 1.2], [474, 2.02], [516, 1.48], [530, 1.33], [691, 0.54], [710, 0.6], [840, 1.0], [857, 0.93], [935, 0.78], [942, 0.79]]}]}, "measured": ["Measured: volume 21.56 Å³/atom (diffraction)."], "structure": {"cell": {"a": 4.457, "c": 7.623}, "sites": [["Ba", "2d", "1/3", "2/3", 0.1967], ["H", "1a", 0, 0, 0], ["H", "2d", "1/3", "2/3", 0.8481], ["Br", "1b", 0, 0, 0.5]], "relaxed_in": "r²SCAN", "starting_structure": "a measured one from the Crystallography Open Database"}, "ground_state": {"method": "r²SCAN", "program": "dft", "energy_above_hull_meV_per_atom": 0, "magnetic_order": "none"}, "notes_on_the_results": {"notes": ["As a check, a set that samples the zone more coarsely (2 special wavevectors, in supercells of up to 12 atoms) gives a mean coefficient of 23.8 × 10⁻⁶/K and a mean Grüneisen parameter of 1.60, both at 300 K. Along an axis the two sets' coefficients differ by up to 1.0 × 10⁻⁶/K. Both sets were chosen by the learned potentials PET-OMAD and PET-MAD, which give 20.1 and 22.4 × 10⁻⁶/K for the mean coefficient at 300 K, on structures that the potentials relaxed and DFT didn't.", "By 700 K its length along an axis has changed by over 1.7%, beyond which this first-order theory isn't trusted. At face value, and if the crystal stays solid, its mean coefficients in 10⁻⁶/K are 28.3 at 700 K, 29.1 at 1000 K, 29.5 at 1300 K and an average of 27.6 from 300 to 1000 K, none of which is counted as a result.", "The full quasi-harmonic approximation, which lets the crystal soften as it swells, gives 27.5 × 10⁻⁶/K, which differs by over 15%, and so isn't counted as a result. In our test on alkali halides it was 30 to 60% above measurement in PBEsol, and 10 to 25% in r²SCAN, while the first-order value was within 10% in both. Here the full approximation takes each frequency as a straight line in the strain. In our test on seven cubic crystals, a fifth to a third of its rise over the first-order value came from that simplification.", "In the coarser set of wavevectors, the Grüneisen parameters of the groups of modes differ by up to 0.05, and their mean frequencies by up to 1%.", "No mode at these wavevectors has a negative Grüneisen parameter.", "In DFT the crystal has no imaginary mode at the wavevectors that were calculated for these numbers, near the volume that zero-point motion gives it. It is stable throughout the zone in the learned potentials PET-OMAD, PET-MAD and PET-OMat, on structures that the potentials relaxed and DFT didn't.", "A separate calculation of its harmonic spectrum, by frozen waves, found no imaginary mode at its own wavevectors."]}, "run_times": {"this_property": ["The learned potential PET-OMAD, relaxation, and quasi-harmonic phonons in supercells (6-atom unit cell): 80 s on 4 vCPUs (AMD EPYC).", "The learned potential PET-MAD, relaxation, and quasi-harmonic phonons in supercells (6-atom unit cell): 84 s on 4 vCPUs (AMD EPYC).", "The learned potential PET-OMat, relaxation, and quasi-harmonic phonons in supercells (6-atom unit cell): 76 s on 4 vCPUs (AMD EPYC).", "r²SCAN single point, 50 runs: from 4 s (6 atoms, 196 k-points) to 29 s (12 atoms, 60 k-points) on 4 vCPUs (Intel Xeon), summing to 13 min.", "r²SCAN single point, 84 runs (24 atoms): from 5 s to 24 s (both of those: 30 k-points) on 16 vCPUs, summing to 15 min.", "Together these used 5.1 vCPU-hours."]}}